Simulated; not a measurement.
{"formula": "AgGaO2", "space_group": "R-3m", "property": "core-level binding energy in X-ray photoemission", "of": {"line": "O 1s"}, "method": {"name": "HSE06 without the valence electrons' spin–orbit coupling, with a core electron taken out of one atom in a supercell of 64 atoms, and the valence electrons relaxed (ΔSCF)", "program": "dft", "known_error": "In our tests without moments, this calculation in HSE06 missed 25 measured lines of B to Ti by 0.45 eV on average, mostly on the low side."}, "notes": ["The hole leaves the supercell charged. The DFT code adds 0.40 eV for its periodic images, with the electrons' permittivity of 5.3 to 5.7 that it gives in r²SCAN.", "Counted from the valence band's top, an energy tells as much of that top as of the atom's charge, and a spectrum that is counted from the Fermi level would lie higher.", "The energies are the calculation's own, with no measured line to set their scale. In the supercell, the DFT code's search for a lower state of the electrons was off. Satellites, vibrations and surfaces are left out.", "The remaining notes are on the crystal's structure and ground state.", "r²SCAN puts Cu's and Ag's filled d levels too high, so such a compound's gap is typically 0.8 to 1.5 eV too narrow, and can close."], "values": {"binding_energy_from_the_valence_band_top_eV": 527.87, "counted_from": "the valence band's top"}, "structure": {"cell": {"a": 2.984, "c": 18.626}, "sites": [["Ag", "3a", 0, 0, 0], ["Ga", "3b", 0, 0, 0.5], ["O", "6c", 0, 0, 0.1128]], "relaxed_in": "r²SCAN", "starting_structure": "a calculated one from the Open Quantum Materials Database"}, "ground_state": {"method": "r²SCAN", "program": "dft", "energy_above_hull_meV_per_atom": 0, "magnetic_order": "none"}, "notes_on_the_results": {"notes": ["The same calculation in plain r²SCAN gives 529.22 eV. Part of that difference is the core's own, and alike in all of the element's crystals."]}, "run_times": {"this_property": ["HSE06 single point (4 atoms, 432 k-points): 24 s on 16 vCPUs (AMD EPYC).", "r²SCAN DFPT permittivity and Born charges with their ground state (4 atoms, 722 k-points, 5,776-point k-mesh for the field's response in a reduced basis): 4.7 min on 16 vCPUs (AMD EPYC).", "pydefect, image-charge correction: 2 s on 4 vCPUs (AMD EPYC).", "HSE06 ΔSCF core-level binding energy from a ground state and a spin-polarised core-hole run (64 atoms, 3×3×3 k-mesh): 20 min on 32 vCPUs (AMD EPYC).", "r²SCAN single point (4 atoms, 432 k-points): 4 s on 4 vCPUs (Intel Xeon).", "r²SCAN ΔSCF core-level binding energy from a ground state and a spin-polarised core-hole run (64 atoms, 3×3×3 k-mesh): 64 s on 16 vCPUs (AMD EPYC).", "Together these used 12 vCPU-hours."]}}